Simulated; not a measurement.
{"material": "ZrNBr on MoSe₂", "family": "stacked monolayers of unlike semiconductors", "design": {"first": "MoSe2", "second": "ZrNBr"}, "what": "The band offsets of one monolayer on another. The barrier for an electron is the second sheet's conduction edge less the first's, and for a hole the first's valence edge less the second's. Where a sheet's two faces are of different elements, the one named last faces the other sheet. A polar sheet's free structure may be given either way up. No sheet's stability was tested. Structures are Cartesian, in Å.", "method": "Each free sheet is relaxed in r²SCAN+rVV10 within its structure type, after a rough relaxation in PBEsol. Its band edges against the vacuum are HSE06's, with r²SCAN's shift by spin–orbit coupling. A slightly strained common cell, relaxed in r²SCAN+rVV10, adds the dipole that joining makes. It stands for a twisted or incommensurate stack, on which the spacing and binding depend. The sheets' mixing of states and screening of each other are left out, as are excitons, and an alloy is one ordered cell. All is in VASP, without spin polarisation.", "check_against_measurements": {"summary": "No barrier for electrons was scored against a measurement in this family. Five between dichalcogenides of Mo, W or Pt were missed by 0.07 eV on average (Baranowski 2017, Li 2021, Catanzaro 2023, Zhao 2024, Zhang 2025). The one that was found for another sheet, from MoS₂ into BN, is converted from two measurements for holes that disagree (Xing 2020, Huberich 2026), and the calculation is 1.3 eV under their mean. The barrier for holes failed its check, mostly through doubtful measurements that it missed by up to 2.8 eV, as from WSe₂ into SnS₂ (Zribi 2019). It was 0.4 to 0.5 eV too small into BN from three dichalcogenides (Ulstrup 2019, Sushko 2020, Magorrian 2022), and 0.4 too large from MoSe₂ into PbI₂ (Xiao 2020). From WS₂ into GaS it is 0.97 eV, against 0.58 for stoichiometric GaS and 0.92 for a sulphur-poor film (Lu 2021). The least change below is a guess from those misses. No binding energy was checked.", "properties": {"barrier for electrons": {"bar": "unchecked", "least_change_taken_as_resolved": "0.6 eV"}}, "failed": {"barrier for holes": "an error in a change of 1.12 eV, against a bar of 0.35 and 1.07 for predicting no change, mostly through three doubtful measurements among nine"}}, "first": {"name": "MoSe2", "formula": "MoSe2", "structure_type": "trigonal prisms, like MoS₂", "edges_against_the_facing_vacuum_eV": {"r2SCAN": {"valence": -5.551, "conduction": -3.987}, "HSE06": {"valence": -5.744, "conduction": -3.84}, "HSE06_with_spin_orbit_shift": {"valence": -5.643, "conduction": -3.849}}, "edges_in_this_cell's_zone": ["K", "K"], "gap_eV": 1.795, "least_direct_gap_eV": 1.795, "vacuum_rise_from_far_to_facing_side_eV": 0.0, "before_relaxing": {"symbols": ["Se", "Mo", "Se"], "cell": [[3.3536, 0.0, 0.0], [-1.6768, 2.904303, 0.0], [0.0, 0.0, 17.349461]], "positions": [[-0.0, 1.936202, 7.0], [0.0, 0.0, 8.674731], [-0.0, 1.936202, 10.349461]]}, "relaxed": {"symbols": ["Se", "Mo", "Se"], "cell": [[3.307754, 0.0, 0.0], [-1.653877, 2.864599, 0.0], [0.0, 0.0, 17.318361]], "positions": [[-0.0, 1.909733, 7.0], [-0.0, 0.0, 8.65918], [-0.0, 1.909733, 10.318361]]}}, "second": {"name": "ZrNBr", "formula": "ZrNBr", "structure_type": "like β-ZrNCl", "edges_against_the_facing_vacuum_eV": {"r2SCAN": {"valence": -6.582, "conduction": -4.626}, "HSE06": {"valence": -6.989, "conduction": -4.391}, "HSE06_with_spin_orbit_shift": {"valence": -6.968, "conduction": -4.389}}, "edges_in_this_cell's_zone": ["0.15 Å⁻¹ from Γ", "K"], "gap_eV": 2.579, "least_direct_gap_eV": 3.064, "vacuum_rise_from_far_to_facing_side_eV": -0.0, "before_relaxing": {"symbols": ["Br", "Zr", "N", "N", "Zr", "Br"], "cell": [[3.62, 0.0, 0.0], [-1.81, 3.135012, 0.0], [0.0, 0.0, 20.678366]], "positions": [[1.81, 1.045004, 7.0], [0.0, 0.0, 9.039183], [-0.0, 2.090008, 9.489183], [0.0, 0.0, 11.189183], [-0.0, 2.090008, 11.639183], [1.81, 1.045004, 13.678366]]}, "relaxed": {"symbols": ["Br", "Zr", "N", "N", "Zr", "Br"], "cell": [[3.643729, 0.0, 0.0], [-1.821864, 3.155562, 0.0], [0.0, 0.0, 20.557215]], "positions": [[1.821864, 1.051854, 7.0], [0.0, -0.0, 8.977796], [0.0, 2.103708, 9.415787], [0.0, -0.0, 11.141428], [0.0, 2.103708, 11.579419], [1.821864, 1.051854, 13.557215]]}}, "alignment": "type II, with electrons in ZrNBr and holes in MoSe₂, 1.18 eV apart", "barriers_from_first_into_second_eV": {"electron": -0.611, "hole": 1.396}, "stack": {"principal_strains": [[-0.0141, -0.0141], [0.0148, 0.0148]], "spacing_A": 3.554, "rigid_binding_meV_per_A2": 15.03, "rise_of_second_sheet_by_the_dipole_eV": -0.072, "before_relaxing": {"symbols": ["Se", "Mo", "Se", "Se", "Mo", "Se", "Se", "Mo", "Se", "Se", "Mo", "Se", "Se", "Mo", "Se", "Se", "Mo", "Se", "Se", "Mo", "Se", "Se", "Mo", "Se", "Se", "Mo", "Se", "Br", "Zr", "N", "N", "Zr", "Br", "Br", "Zr", "N", "N", "Zr", "Br", "Br", "Zr", "N", "N", "Zr", "Br", "Br", "Zr", "N", "N", "Zr", "Br", "Br", "Zr", "N", "N", "Zr", "Br", "Br", "Zr", "N", "N", "Zr", "Br", "Br", "Zr", "N", "N", "Zr", "Br"], "cell": [[9.782854, 0.0, 0.0], [-4.891426, 8.4722, 0.0], [0.0, 0.0, 27.187576]], "positions": [[0.0, 1.882711, 7.0], [0.0, 0.0, 8.65918], [0.0, 1.882711, 10.318361], [-1.630475, 4.706778, 7.0], [-1.630475, 2.824067, 8.65918], [-1.630475, 4.706778, 10.318361], [-3.260951, 7.530845, 7.0], [-3.260951, 5.648133, 8.65918], [-3.260951, 7.530845, 10.318361], [3.260951, 1.882711, 7.0], [3.260951, 0.0, 8.65918], [3.260951, 1.882711, 10.318361], [1.630476, 4.706778, 7.0], [1.630476, 2.824067, 8.65918], [1.630476, 4.706778, 10.318361], [1e-06, 7.530845, 7.0], [0.0, 5.648133, 8.65918], [1e-06, 7.530845, 10.318361], [6.521903, 1.882711, 7.0], [6.521903, 0.0, 8.65918], [6.521903, 1.882711, 10.318361], [4.891427, 4.706778, 7.0], [4.891427, 2.824067, 8.65918], [4.891427, 4.706778, 10.318361], [3.260952, 7.530845, 7.0], [3.260952, 5.648133, 8.65918], [3.260952, 7.530845, 10.318361], [3.803877, 4.607819, 20.187576], [5.900203, 5.011257, 18.20978], [5.201428, 2.994067, 17.771789], [5.900203, 5.011257, 16.046148], [5.201428, 2.994067, 15.608157], [3.803877, 4.607819, 13.630361], [4.502652, 0.976876, 20.187576], [6.598978, 1.380314, 18.20978], [1.008776, 7.835324, 17.771789], [6.598978, 1.380314, 16.046148], [1.008776, 7.835324, 15.608157], [4.502652, 0.976876, 13.630361], [0.310001, 5.818133, 20.187576], [2.406326, 6.221571, 18.20978], [1.707551, 4.204381, 17.771789], [2.406326, 6.221571, 16.046148], [1.707551, 4.204381, 15.608157], [0.310001, 5.818133, 13.630361], [1.008776, 2.18719, 20.187576], [3.105101, 2.590629, 18.20978], [2.406326, 0.573438, 17.771789], [3.105101, 2.590629, 16.046148], [2.406326, 0.573438, 15.608157], [1.008776, 2.18719, 13.630361], [-3.183875, 7.028447, 20.187576], [-1.08755, 7.431886, 18.20978], [-1.786325, 5.414695, 17.771789], [-1.08755, 7.431886, 16.046148], [-1.786325, 5.414695, 15.608157], [-3.183875, 7.028447, 13.630361], [7.297754, 3.397504, 20.187576], [-0.388775, 3.800943, 18.20978], [8.695304, 1.783752, 17.771789], [-0.388775, 3.800943, 16.046148], [8.695304, 1.783752, 15.608157], [7.297754, 3.397504, 13.630361], [3.105102, 8.238762, 20.187576], [0.31, 0.17, 18.20978], [4.502653, 6.625009, 17.771789], [0.31, 0.17, 16.046148], [4.502653, 6.625009, 15.608157], [3.105102, 8.238762, 13.630361]]}, "relaxed": {"symbols": ["Se", "Mo", "Se", "Se", "Mo", "Se", "Se", "Mo", "Se", "Se", "Mo", "Se", "Se", "Mo", "Se", "Se", "Mo", "Se", "Se", "Mo", "Se", "Se", "Mo", "Se", "Se", "Mo", "Se", "Br", "Zr", "N", "N", "Zr", "Br", "Br", "Zr", "N", "N", "Zr", "Br", "Br", "Zr", "N", "N", "Zr", "Br", "Br", "Zr", "N", "N", "Zr", "Br", "Br", "Zr", "N", "N", "Zr", "Br", "Br", "Zr", "N", "N", "Zr", "Br", "Br", "Zr", "N", "N", "Zr", "Br"], "cell": [[9.782854, 0.0, 0.0], [-4.891426, 8.4722, 0.0], [0.0, 0.0, 27.393219]], "positions": [[-0.001808, 1.88517, 7.001933], [-0.001846, 0.00048, 8.671659], [-0.006251, 1.880064, 10.351518], [-1.628359, 4.706983, 7.003628], [-1.633016, 2.825205, 8.679985], [-1.629669, 4.709887, 10.358116], [-3.259154, 7.531806, 7.0], [6.524309, 5.64886, 8.675652], [-3.262374, 7.536252, 10.343138], [3.260819, 1.884227, 7.003852], [3.26285, 0.002411, 8.677556], [3.258327, 1.884471, 10.357914], [1.629294, 4.705624, 7.003922], [1.628771, 2.823852, 8.679952], [1.632001, 4.704733, 10.359238], [0.000618, 7.530102, 7.003888], [0.001265, 5.648431, 8.681758], [-5e-05, 7.531829, 10.358612], [6.521181, 1.882382, 7.004346], [6.521176, -0.000901, 8.679049], [6.521472, 1.880195, 10.359085], [4.892828, 4.704706, 7.002292], [4.891827, 2.823028, 8.680738], [4.897584, 4.707832, 10.352305], [3.258802, 7.528684, 7.000693], [3.261747, 5.643887, 8.676527], [3.263156, 7.524409, 10.345693], [3.803828, 4.608086, 20.392624], [5.900327, 5.011351, 18.43173], [5.201328, 2.994291, 18.008191], [5.900356, 5.009367, 16.292846], [5.200828, 2.993407, 15.868287], [3.795198, 4.608015, 13.908097], [4.502464, 0.976828, 20.39222], [6.599048, 1.382174, 18.431796], [1.009605, 7.836067, 18.008182], [6.597907, 1.381715, 16.293247], [1.008281, 7.836266, 15.869345], [4.505172, 0.974374, 13.902828], [0.309641, 5.817883, 20.392128], [2.405354, 6.221508, 18.431921], [1.707708, 4.204308, 18.007567], [2.404974, 6.2225, 16.292459], [1.707836, 4.205769, 15.868645], [0.308489, 5.817089, 13.902224], [1.008726, 2.187471, 20.393219], [3.105697, 2.590826, 18.431129], [2.405359, 0.573607, 18.00832], [3.105992, 2.589633, 16.292631], [2.406498, 0.573775, 15.870514], [1.015742, 2.189371, 13.907848], [-3.183732, 7.028971, 20.391773], [-1.087363, 7.431962, 18.431423], [-1.785973, 5.414137, 18.00802], [-1.086439, 7.432534, 16.293278], [-1.785456, 5.414782, 15.870387], [-3.183222, 7.021647, 13.918581], [7.297706, 3.397178, 20.392755], [-0.387637, 3.79987, 18.431803], [8.695363, 1.78417, 18.007825], [-0.388052, 3.800791, 16.291951], [8.695031, 1.784286, 15.869583], [7.296754, 3.397121, 13.903165], [3.105639, 8.238241, 20.392952], [0.309057, 0.17024, 18.432363], [4.502813, 6.624445, 18.007561], [0.309919, 0.170517, 16.292961], [4.503084, 6.624402, 15.870374], [3.104921, 8.247009, 13.914269]]}}, "run_times": ["r²SCAN+rVV10 relaxation of a free sheet in VASP, on 10×10 k-points (3 atoms): 293 s on 16 vCPUs (Intel Xeon).", "r²SCAN and HSE06 bands of a free sheet in VASP, on 18×18 k-points, 2 runs (3 to 6 atoms): 258 to 741 s each on 16 vCPUs (Intel Xeon).", "r²SCAN bands of a free sheet with spin–orbit coupling in VASP, on 36×36 k-points, 2 runs (3 to 6 atoms): 449 to 809 s each on 16 vCPUs (AMD EPYC, Intel Xeon).", "r²SCAN+rVV10 relaxation of a free sheet in VASP, on 9×9 k-points (6 atoms): 498 s on 16 vCPUs (Intel Xeon).", "r²SCAN+rVV10 search for the stack's spacing in VASP, on 3×3 k-points (69 atoms): 3,398 s on 16 vCPUs (Intel Xeon).", "r²SCAN+rVV10 relaxation of the stack in VASP, on 3×3 k-points (69 atoms): 3,979 s on 16 vCPUs (Intel Xeon).", "r²SCAN+rVV10 energy and dipole of the stack in VASP, on 3×3 k-points (69 atoms): 1,387 s on 16 vCPUs (AMD EPYC).", "r²SCAN+rVV10 energy and dipole of the stack's lower sheet in VASP, on 3×3 k-points (27 atoms): 500 s on 16 vCPUs (AMD EPYC).", "r²SCAN+rVV10 energy and dipole of the stack's upper sheet in VASP, on 3×3 k-points (42 atoms): 946 s on 16 vCPUs (AMD EPYC)."]}